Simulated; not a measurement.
{"formula": "Cu3Ag", "space_group": "P4/mmm", "property": "optical response and colour of a metal", "method": {"name": "r²SCAN", "program": "dft", "known_error": "In our tests on 21 metals, its reflectance near 633 nm missed the measured one by 4 percentage points in the median, but by 19 to 28 in copper, TiN and AuAl₂, and in an earlier test by 38 in VN."}, "notes": ["The spectrum is that of independent particles, without local fields or spin–orbit coupling. The free electrons' damping isn't calculated, but taken as 0.1 eV. The transitions between bands are smeared by 0.1 eV, and their lifetimes, which would smooth peaks and dips, are left out.", "A reflectance is a flat surface's at normal incidence, and the colour is that of its mirror reflection in daylight. They and ε are means over polarisations. The film is free-standing and has that mean ε, and the sunlight is AM1.5G. The sphere is far smaller than the wavelength, and a value for a range is a mean over photon energy.", "r²SCAN puts the filled d bands of Cu and Ag too high, so any transitions from them begin too low, in a true metal by some tenths of an eV.", "The lowest plasmon is taken as the first energy at which ε₁ rises through zero with an ε₂ under 2, or under 5 if that zero is sharp."], "caution": "The crystal's structure or ground state is in some doubt; see the notes after the results.", "structure": {"cell": {"a": 2.725, "c": 13.942}, "sites": [["Cu", "1a", 0, 0, 0], ["Cu", "1b", 0, 0, 0.5], ["Cu", "2g", 0, 0, 0.2248], ["Cu", "2h", 0.5, 0.5, 0.1124], ["Ag", "2h", 0.5, 0.5, 0.3627]], "relaxed_in": "r²SCAN", "starting_structure": "a calculated one from the Open Quantum Materials Database"}, "values": {"unscreened_plasma_energy_of_free_electrons_eV": 8.66, "least_unscreened_plasma_energy_over_polarisations_eV": 8.48, "polarisation_of_plasmon_and_onset": "none, as they are those of the mean ε", "lowest_plasmon_eV": null, "interband_onset_eV": null, "reflectance_percent": {"450 nm": 60, "550 nm": 68, "633 nm": 78, "650 nm": 81}, "permittivity_at_633_nm": {"ε1": -11, "ε2": 6.1}, "interband_ε2": {"0.5 eV": 21, "0.75 eV": 9.7, "1 eV": 3.2, "1.25 eV": 1.5, "1.5 eV": 1.0, "2 eV": 5.5, "3 eV": 5.7, "5 eV": 5.4}, "plasmonic_quality_−ε1/ε2_at_633_nm": 1.9, "colour_CIELAB": {"L*": 86, "a*": 3, "b*": 8, "C*": 8}, "sunlight_absorbed_by_an_opaque_piece_percent": 18, "daylight_through_a_10_nm_film_percent": 43, "width_of_hyperbolic_range_eV": 0.0, "absorption_of_a_small_sphere_in_water_um2_per_um3": {"400 to 700 nm": 29, "700 to 1350 nm": 0.93}, "mean_interband_ε2_from_800_to_2500_nm": 5.9}, "ground_state": {"method": "r²SCAN", "program": "dft", "energy_above_hull_meV_per_atom": 80, "magnetic_order": "none"}, "notes_on_the_results": {"notes": ["The free electrons' plasma energy is 8.66 eV (8.7 across c and 8.5 along c). The mean ε₁ first rises through zero at 8.30 eV, but with an ε₂ of 2.3 that is too damped to count as a plasmon. With such a loss a zero counts only if its width is under a fifth of its energy, and this one's width is more than that energy. The mean ε has no plasmon up to 21 eV.", "Up to 8 eV, the mean ε₂ of the transitions between bands has local peaks of 6.9 at 2.4 eV and 5.8 at 4.6 eV. It is already over 1 at 0.3 eV, the lowest energy that is looked at, so no onset is given.", "At 633 nm, depending on the polarisation, it reflects 79% across c and 75% along c, a contrast of 4 points.", "The absorption of a small sphere of it in water has no strong, clear peak between 0.5 and 5 eV, but rises to 85 μm² per μm³ by 5 eV. The sphere's plasmon needs ε₁ near −3.5 and a small ε₂.", "The remaining notes are on the crystal's structure and ground state.", "Another structure of this formula, one from OQMD in space group P4/nmm, lies 22 meV per atom below the crystal."]}, "run_times": {"this_property": ["r²SCAN single point with independent-particle optics (8 atoms, 576 k-points, 34 empty bands, k·p interpolation between the k-points): 33 min on 4 vCPUs (AMD EPYC)."]}}